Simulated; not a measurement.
{"title": "Diffusion of Os through hexagonal MoC, by Mo vacancies", "series": ["Guests in hexagonal MoC, on the Mo site", "Os in conducting carbides, on a metal's site"], "method": "Plane-wave PAW DFT in our DFT code, in a neutral periodic cell of the ideal crystal, of fixed size, at 0 K, with no zero-point energy or spin–orbit coupling. The learned potential PET-OMat-S 1.0 proposed starting structures, and gives none of the values. r²SCAN relaxed them with quicker settings: a 2×2×2 k-mesh, a smearing of 0.2 eV, coarser grids, larger cores for a host's late metals, and plane waves that fade out around 390 eV. r²SCAN's energies are single points at those structures, on a 6×6×6 mesh (interpolated from a coarser one) with that cutoff at 570 eV and a search for lower electronic and magnetic states, and are extrapolated from a smearing of 0.1 eV to none. PBEsol, RPBE and optB86b-vdW gave single points on the coarse mesh, with spin only where r²SCAN has moments and with those structures stretched to each one's own lattice, and take r²SCAN's correction for the mesh.", "search": "The potential found 27 forms and tried 128 paths between them. r²SCAN then made 15 relaxations, screened the saddles that could matter by single points, and made 4 climbing-image elastic bands, from bent starts. No saddle's vibrations were calculated. The search allows one vacancy, within 5.1 Å of the guest, and at most one host atom on a wrong site, so it leaves out clusters of vacancies. This is diffusion through the perfect lattice, while in a real film grain boundaries are often much faster.", "definitions": "The migration barrier is the highest saddle of the lowest path found on which the guest can travel without end, over the defect's lowest form. The pair has to travel as a whole, so the vacancy must also get round the guest, or leave it and come back. A binding energy is positive where the two attract. The activation energies are the highest saddle over the lone guest on its site, with and without the cost of making the vacancy, and hold at low temperature while few guests are paired. But where a vacancy costs less than the binding energy, most guests on these sites are paired in equilibrium, so the one with equilibrium vacancies counts from the pair, and equals the migration barrier. Clusters aren't allowed for. A guest that prefers another sort of site has to pay that difference too. A removed host atom goes to a reservoir at either of two limits. Each is where the host meets that pure element (body-centred cubic Mo; diamond) or, if that comes first, where the other element's vacancies cost nothing. Each method has its own limits, which are named as in r²SCAN. These are outer bounds, which ignore antisites, the host's other compounds and any that the guest would form. A relaxation volume is by how much the defect would swell the crystal at a fixed shape (which the bulk modulus also assumes), and directions are on the conventional cell's three axes.", "known_errors": "Against measurements, the main method's activation energies with equilibrium vacancies, taken at a pure element's chemical potential or midway between the two and not at these records' narrower limits, were 51% off on average (2.25 eV, and at worst 101% too high, for Mo in MoSi₂) for 10 cases in TiC, ZrC, NbC, NiAl, MoSi₂, TiSi₂, CoSi₂ and TiN, and 9 were too high. That misses our mark for the values. The other functionals erred alike. The cell's size and the search's limits explain a part. The rest, which wasn't tested, is probably that real samples are off stoichiometry, and diffuse by clusters of defects or along boundaries. So diffusion in a real film may be many decades faster. The barrier wasn't checked apart from the other terms. In tests, a final mesh 1.6 times as dense moved 9 barriers by 0.01 eV on average (0.4% of their size, and 0.03 eV at most), and 21 vacancies' formation energies by 0.03 eV on average (1.4% of their size, and 0.13 eV at most). Cells of twice the size moved 14 barriers by 0.09 eV on average (3.0% of their size, and 0.39 eV at most), and 12 vacancies' formation energies by 0.07 eV on average (2.3% of their size, and 0.29 eV at most). VASP in our DFT code's place moved 7 barriers by 0.01 eV on average (0.3% of their size, and 0.02 eV at most), and 4 vacancies' formation energies by 0.01 eV on average (0.3% of their size, and 0.02 eV at most). The search can miss a lower path or form. Of 53 routes that a test searched again, twice as hard and with other potentials, 4 ended with a saddle or a resting form over 0.1 eV lower, and 2 with one that much higher, by up to 23% of the barrier. Binding energies are less sure in proportion. The denser mesh moved 7 of them by 0.03 eV on average (9% of their size, and 0.06 eV at most), and the larger cells moved 10 by 0.04 eV (10%, and 0.14 eV at most).", "host": {"name": "hexagonal MoC", "structure": "WC type", "space_group": "P-6m2 (187)", "r²SCAN lattice constants, Å": [2.912, 2.912, 2.817], "r²SCAN bulk modulus, GPa": 365, "supercell": "128 sites, at least 11.27 Å from their images", "formation energy, eV per atom": {"r²SCAN": -0.21, "PBEsol": -0.22, "RPBE": -0.18, "optB86b-vdW": -0.22}, "r²SCAN mean Bader charges, e": {"Mo": 1.34, "C": -1.34}, "r²SCAN chemical potentials, in eV from the pure elements'": {"Mo-rich": {"Mo": 0.0, "C": -0.43}, "C-rich": {"Mo": -0.43, "C": 0.0}}}, "values": {"migration barrier, eV": {"r²SCAN": 3.39, "PBEsol": 3.55, "RPBE": 3.3, "optB86b-vdW": 3.45}, "vacancy's formation energy, eV": {"against pure Mo": {"r²SCAN": 5.99, "PBEsol": 6.28, "RPBE": 5.59, "optB86b-vdW": 6.09}, "Mo-rich": {"r²SCAN": 5.99, "PBEsol": 6.28, "RPBE": 5.59, "optB86b-vdW": 6.09}, "C-rich": {"r²SCAN": 5.57, "PBEsol": 5.83, "RPBE": 5.22, "optB86b-vdW": 5.64}}, "activation energy with equilibrium vacancies, eV": {"Mo-rich": {"r²SCAN": 9.09, "PBEsol": 9.55, "RPBE": 8.59, "optB86b-vdW": 9.24}, "C-rich": {"r²SCAN": 8.66, "PBEsol": 9.1, "RPBE": 8.23, "optB86b-vdW": 8.79}}, "binding energy of the lowest pair, eV": {"r²SCAN": 0.3, "PBEsol": 0.28, "RPBE": 0.29, "optB86b-vdW": 0.29}, "activation energy at a fixed concentration of vacancies, eV": {"r²SCAN": 3.09, "PBEsol": 3.27, "RPBE": 3.01, "optB86b-vdW": 3.16}, "r²SCAN binding energy of a pair 5.04 Å apart, partly with the quicker settings, eV": 0.1, "the path's highest hop that moves the guest": {"in which": "the guest moves 1.36 Å", "its top over the lowest pair, eV": {"r²SCAN": 2.77, "PBEsol": 2.89, "RPBE": 2.57, "optB86b-vdW": 2.74}}, "directions": "That barrier is for travel along [0 0 1] or any equivalent. A vacancy that goes further than 5.1 Å from the guest wasn't tried, and might open more directions at that barrier.", "migration barrier in all three dimensions (an upper bound), eV": {"r²SCAN": 4.2, "PBEsol": 4.36, "RPBE": 4.02, "optB86b-vdW": 4.2}, "agreement": "r²SCAN, PBEsol, RPBE and optB86b-vdW put the migration barrier from 3.30 to 3.55 eV, a spread of 7% of r²SCAN's value."}, "rates": {"about": "Each is log₁₀ of a rate in s⁻¹, as ν exp(−E/kT) with that functional's energy. ν is 4.6 THz, the frequency in a sine-shaped well of the limiting hop's r²SCAN height, length and mass. That leaves out the entropy and the number of equivalent hops, which can add two or more decades, and an error of 0.1 eV is 0.75 decades at 400 °C.", "one pair's passages over the highest saddle": {"100 °C": {"r²SCAN": -33.2, "PBEsol": -35.3, "RPBE": -31.8, "optB86b-vdW": -33.9}, "400 °C": {"r²SCAN": -12.7, "PBEsol": -13.9, "RPBE": -12.0, "optB86b-vdW": -13.2}, "800 °C": {"r²SCAN": -3.3, "PBEsol": -4.0, "RPBE": -2.8, "optB86b-vdW": -3.5}}}, "the lowest form, in r²SCAN": {"form": "The guest is on a site of Mo, 0.05 Å from its centre. Empty site: Mo (2.8 Å from the guest).", "guest's nearest atoms' distances, Å": {"C": [2.16, 2.16, 2.16, 2.19, 2.19, 2.19]}, "guest's Bader charge, e": 0.71, "guest's Bader volume, Å³": 13.7, "guest's moment, μB": 0.0, "relaxation volume, Å³": -3.8, "atoms around the guest (x y z from it, Å)": "C 0.00 1.74 -1.28; C -1.51 -0.87 -1.28; C 1.51 -0.87 -1.28; C -1.44 -0.83 1.43; C 1.44 -0.83 1.43; C 0.00 1.67 1.43; Mo 0.00 0.00 2.89; Mo -1.45 2.52 0.05; Mo 1.45 2.52 0.05; Mo -2.91 -0.01 0.05; Mo 2.91 -0.01 0.05; Mo -1.46 -2.52 0.05; Mo 1.46 -2.52 0.05"}, "the highest saddle, in r²SCAN": {"on a hop in which": "an atom of Mo moves 2.85 Å", "that atom's nearest atoms' distances, Å": {"C": [1.94, 1.99, 2.33, 2.46, 2.47], "Mo": [2.45]}, "guest's nearest atoms' distances, Å": {"C": [2.12, 2.16, 2.17, 2.19, 2.2, 2.2]}, "guest's Bader charge, e": 0.69, "guest's Bader volume, Å³": 13.5, "guest's moment, μB": 0.0, "relaxation volume, Å³": -0.9, "atoms around the guest (x y z from it, Å)": "C 1.50 -0.77 -1.28; C 0.00 1.73 -1.28; C 0.00 1.65 1.42; C 1.46 -0.86 1.40; C -1.45 -0.85 1.42; C -1.50 -0.92 -1.33; Mo 0.01 -0.02 2.86; Mo 1.45 2.50 0.04; Mo -1.45 2.50 0.04; Mo -2.90 -0.03 0.03; Mo 1.46 -2.53 -0.05; Mo 2.93 0.00 0.04; Mo -1.49 -2.55 0.04; Mo 0.41 -1.31 -2.85"}, "path": {"about": "Energies here are r²SCAN's with the quicker settings, over form A, which is the lowest with the final ones. These hops can be repeated without end, and each round advances the guest by 2.82 Å along [0 0 1] on average.", "forms": {"A": {"energy, eV": 0.0, "form": "The guest is on a site of Mo, 0.05 Å from its centre. Empty site: Mo (2.8 Å from the guest)."}, "B": {"energy, eV": 2.74, "form": "The guest lies off the sites, 1.41 Å from the nearest. Empty sites: Mo (1.4 Å from the guest), Mo (1.4 Å from the guest)."}, "C": {"energy, eV": 0.17, "form": "The guest is on a site of Mo, 0.02 Å from its centre. Empty site: Mo (4.1 Å from the guest)."}, "D": {"energy, eV": 0.35, "form": "The guest is on a site of Mo, 0.01 Å from its centre. Empty site: Mo (2.9 Å from the guest)."}}, "hops": [{"from": "A", "to": "B", "in which": "the guest moves 1.36 Å", "top, eV": 2.83}, {"from": "B", "to": "A", "in which": "the guest moves 1.36 Å", "top, eV": 2.83}, {"from": "A", "to": "C", "in which": "an atom of Mo moves 2.85 Å", "top, eV": 3.43}, {"from": "C", "to": "D", "in which": "an atom of Mo moves 2.61 Å", "top, eV": 3.37}, {"from": "D", "to": "C", "in which": "an atom of Mo moves 2.61 Å", "top, eV": 3.37}, {"from": "C", "to": "A", "in which": "an atom of Mo moves 2.85 Å", "top, eV": 3.43}]}, "run_times": ["r²SCAN relaxation of the perfect supercell, in our DFT code (128 atoms): 54 s on 16 vCPUs (AMD EPYC).", "r²SCAN single points at the full cutoff, on the fine mesh with a search for lower electronic states, and on the coarse mesh, in our DFT code, 8 runs (127 to 128 atoms): 33 to 74 s each on one H100.", "single points in PBEsol, RPBE, optB86b-vdW, in our DFT code, 4 runs (127 to 128 atoms): 11 to 31 s each on one H100.", "relaxations of a reference crystal or molecule in each functional, in our DFT code, 8 runs (1 to 8 atoms): 9 to 29 s each on 8 vCPUs (AMD EPYC, AMD EPYC 9755, Intel Xeon, Intel Xeon 6975P-C).", "a search for forms and paths with the learned potential PET-OMat-S 1.0, which only proposes structures (127 atoms): 1,620 s on 8 vCPUs (AMD EPYC).", "a stretch of the search for the lowest path, which is many r²SCAN relaxations and elastic bands, in our DFT code (127 atoms): 110 s on one H100.", "a search for single sites' forms with the learned potential PET-OMat-S 1.0, which only proposes structures, 2 runs (127 to 128 atoms): 52 to 419 s each on 4 vCPUs (AMD EPYC).", "r²SCAN relaxations of one site, in our DFT code, 2 runs (127 to 128 atoms): 220 to 503 s each on 8 vCPUs (AMD EPYC, AMD EPYC 9755)."]}